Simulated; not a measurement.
{"material": "amorphous SiO₂/largely crystalline HfO₂ with an oxide layer of 50% Gd and 50% La, at 10.9×10¹⁴ cations/cm²", "family": "thinner and thicker dipole layers between amorphous silica and largely crystalline hafnia", "design": {"dopant": "Gd", "codopant": "La", "share": 50, "cations": 12}, "added_cations_1e14_per_cm2": {"Gd": 5.44, "La": 5.44}, "method": "Learned potentials made this structure. NEP89 quenched the two films, and PET-MAD relaxed them, and then, with every mass set to 25 u, melted the middle of the stack at 5000 K, held it at 3200 K for 4.5 ps, cooled it to 1400 K in 9 ps and then to 100 K, and relaxed it. r²SCAN in VASP at 420 eV (PAW, Γ point, dipole correction) then relaxed it for up to 12 steps, towards 0.12 eV/Å. Atoms tagged 0 stayed where the potentials put them, and those tagged 2 moved as one body. A threshold shift is the vacuum step of a blank, which is the same stack with a layer of HfO₂, less this stack's. The learned potential is poor for open 4f shells, so it melted Y in place of Gd, and only the DFT relaxation tells the two apart. There Gd is trivalent, with its 4f electrons held in the core, so their levels are left out of the gap. Our DFT code has no PAW file of Eu, Gd or Yb with 4f in the core, so VASP calculated these cells. The undoped ones are our DFT code's. The blank's layer has as many cations as this one. What HSE06 adds to the blank is taken from a blank with eight. No cell was tested for whether bonds still join the silica to the hafnia.", "check_against_measurements": "At this dose the method failed its check. With La, Al and Y, mean shifts from the blank were 0.37 V off, where predicting no shift gives 0.29, though the three came out in the measured order. From the stack with no layer, which wasn't the check's zero, they were 0.20 V off. The measured values were interpolated or scaled from other doses, and the other elements and quantities are unchecked at this one. Measured with Gd alone, in other stacks: about −0.35 V from a cap of unknown dose, though +0.11 V without the gate's silicon overlayer (Caraveo-Frescas et al., Applied Physics Letters, 2012). Measured with La alone, in other stacks: −55 mV for each 10¹⁴/cm² (Suarez-Segovia et al., IEEE Electron Device Letters), and −0.35 V from a cap of unknown dose (Sato et al., VLSI Symposium 2008).", "limits": "There is no silicon channel, gate metal or fixed charge, and the layer was put at the interface by hand. The potentials have no explicit long-range electrostatics. PET-MAD's energies favour large dipoles more than r²SCAN's do, so it probably exaggerates differences between layers. The slab's free faces can set its gap. The melt's height is fixed by an assumed volume for each oxide, which the added thickness mostly repeats.", "note": "This is one small glass. Its step scatters from glass to glass by 0.6 to 1.2 V, depending on the layer, so only the mean of many is a prediction. A state's shares are of its weight inside VASP's PAW spheres, and another division would give other shares.", "zero_of_the_shifts": "The blank only adds HfO₂ to HfO₂, which should shift nothing, yet its vacuum step lies 0.41 ± 0.05 V from that of the stack with no layer, for an unknown cause. So the zero of these shifts is unsure by about that much, and those from the blank were mostly more negative than the measured ones.", "threshold_shift_of_all_cells_V": {"mean": -0.717, "standard_error": 0.077, "cells": 127, "mean_from_the_stack_with_no_layer": -0.307}, "r2SCAN": {"vacuum_step_hafnia_less_silica_eV": -1.411, "slab_gap_eV": 3.647, "highest_filled_state_shares": {"O": 0.9, "Si": 0.0, "Hf": 0.01, "Gd": 0.03, "La": 0.06}, "lowest_empty_state_shares": {"O": 0.14, "Si": 0.0, "Hf": 0.86, "Gd": 0.0, "La": 0.0}, "threshold_shift_V": -0.042, "largest_force_left_eV_per_angstrom": 0.205, "dopants": {"Gd": {"effective_coordination_number": 5.32, "oxygen_bond_angstrom": 2.29, "share_of_its_oxygens_on_Si": 0.55, "share_of_its_oxygens_on_Hf": 0.45}, "La": {"effective_coordination_number": 5.46, "oxygen_bond_angstrom": 2.435, "share_of_its_oxygens_on_Si": 0.66, "share_of_its_oxygens_on_Hf": 0.28}}, "Si_O_Si_bridges": 37, "oxygens_on_one_Si": 22, "O_O_bonds": 0}, "structure_from_the_learned_potentials": {"cell_angstrom": [10.5, 10.5, 30.0], "elements": "O Si O Si O O Si Si O Si O Si O O O O Si O O O O Si Si O O O Si O O O O O Si O O O O Si O O O O Si O O Si Si Si O O O Si O O Si O O O O O O Si Si O O O O O Si Si Si Si O O O O O Hf O Hf O Hf O O O O Hf O O O Hf O O O Hf Hf O O O O O Hf O O O Hf O O O O O Hf Hf Hf Hf Hf Hf O O Hf O O O O Hf Hf O Hf O O Hf O Hf O O O O Hf Hf Hf O O O O O O Gd O O La La Gd O Gd O O O Gd La O O O Gd O O O O La La O O O La Gd", "tags": "110001111000001110101000011001101010100010010100000011001001111111111100121211121111221212211211111221221222122112122122212212122222111122121211111111111111111111111111111111", "positions_angstrom": [[1.08, 2.252, 11.203], [6.329, 1.265, 10.095], [5.775, 4.204, 5.319], [0.482, 7.724, 5.962], [7.397, 4.171, 7.328], [2.929, 3.355, 9.625], [4.657, 7.552, 11.497], [3.2, 9.762, 14.927], [7.887, 9.936, 13.57], [7.151, 4.893, 5.882], [1.87, 5.605, 8.197], [2.647, 4.184, 8.208], [4.549, 8.046, 6.22], [10.038, 4.964, 7.193], [7.004, 2.545, 9.391], [7.543, 5.255, 9.839], [6.487, 6.416, 9.522], [0.224, 9.252, 5.418], [7.44, 7.768, 9.636], [6.677, 8.81, 7.333], [4.736, 1.39, 9.832], [1.114, 0.074, 5.87], [10.056, 5.0, 5.562], [2.691, 8.866, 8.123], [0.391, 0.531, 7.238], [5.051, 5.688, 16.931], [1.323, 4.261, 15.396], [0.072, 7.45, 7.537], [1.223, 1.496, 5.089], [10.135, 5.811, 9.693], [9.481, 1.334, 12.263], [8.544, 4.627, 5.058], [2.645, 9.3, 9.737], [0.797, 4.043, 5.082], [1.771, 3.091, 16.507], [3.434, 2.932, 5.373], [4.082, 8.824, 10.558], [5.918, 7.465, 6.851], [4.088, 4.281, 7.472], [10.306, 6.548, 5.08], [7.037, 4.776, 15.812], [8.363, 1.619, 7.423], [0.286, 5.98, 8.218], [9.282, 3.552, 10.874], [2.669, 10.062, 5.923], [8.785, 0.798, 13.676], [9.507, 0.617, 8.046], [7.537, 9.067, 8.678], [5.611, 6.534, 8.143], [2.092, 7.518, 5.91], [8.942, 9.605, 8.15], [4.738, 3.371, 6.276], [6.843, 10.323, 9.491], [9.754, 1.21, 9.552], [7.131, 2.637, 7.813], [1.788, 3.089, 7.335], [8.877, 5.851, 12.107], [5.706, 2.26, 7.046], [6.842, 6.506, 5.914], [5.294, 6.333, 10.62], [3.483, 6.865, 12.371], [10.02, 2.091, 10.88], [5.521, 4.259, 16.163], [5.874, 8.201, 12.357], [5.48, 3.148, 17.355], [1.517, 8.602, 10.642], [3.531, 2.038, 11.957], [2.501, 0.434, 9.874], [3.215, 1.861, 10.337], [8.967, 5.141, 10.656], [1.808, 2.898, 5.698], [3.081, 8.616, 6.558], [0.29, 0.421, 19.08], [1.891, 9.073, 24.938], [1.919, 2.792, 21.197], [5.392, 9.071, 24.934], [8.299, 3.033, 20.316], [7.092, 6.558, 17.04], [5.459, 8.002, 20.71], [3.642, 2.673, 24.5], [1.807, 0.256, 21.242], [3.618, 1.59, 20.786], [8.976, 6.193, 17.485], [5.314, 5.49, 21.235], [3.644, 4.143, 23.109], [7.144, 4.142, 23.118], [9.037, 4.447, 18.948], [1.9, 6.63, 24.883], [7.081, 5.486, 19.076], [0.141, 4.146, 23.122], [7.141, 2.669, 24.505], [3.657, 8.265, 19.003], [5.399, 2.673, 20.671], [8.891, 6.629, 24.89], [3.743, 6.935, 20.754], [0.248, 1.589, 20.774], [1.408, 8.346, 17.746], [5.195, 0.175, 17.449], [1.9, 5.49, 21.326], [1.895, 3.822, 24.93], [7.146, 1.416, 22.919], [5.285, 9.588, 19.199], [3.65, 6.671, 22.924], [0.134, 1.42, 22.924], [0.344, 5.576, 19.262], [5.394, 5.26, 23.406], [0.139, 9.391, 23.125], [7.144, 6.669, 22.928], [8.768, 3.232, 17.499], [3.64, 9.391, 23.118], [8.89, 3.82, 24.938], [0.254, 6.805, 20.854], [1.851, 4.208, 19.733], [3.643, 7.922, 24.511], [1.825, 9.343, 19.453], [0.141, 7.924, 24.518], [8.892, 5.261, 23.414], [2.054, 7.995, 20.99], [5.393, 1.377, 24.87], [7.142, 7.921, 24.514], [3.64, 1.416, 22.919], [3.331, 2.929, 19.09], [7.144, 9.388, 23.12], [5.393, 6.627, 24.884], [8.938, 9.725, 19.295], [0.14, 2.673, 24.508], [7.964, 8.167, 19.968], [5.393, 0.005, 23.401], [0.144, 6.672, 22.933], [8.89, 9.072, 24.942], [1.89, 0.008, 23.407], [5.389, 3.819, 24.931], [7.066, 6.689, 20.801], [2.136, 3.998, 13.989], [5.27, 0.193, 21.175], [8.942, 5.756, 21.212], [1.89, 1.381, 24.875], [8.89, 0.009, 23.408], [7.097, 1.572, 20.816], [1.895, 5.262, 23.408], [3.363, 5.626, 19.176], [8.888, 1.378, 24.881], [4.594, 3.694, 15.015], [3.408, 0.301, 19.213], [10.231, 7.851, 13.808], [7.681, 7.613, 15.395], [3.698, 1.758, 17.185], [2.645, 9.956, 13.348], [9.011, 9.723, 17.286], [4.34, 4.404, 12.788], [1.493, 1.764, 13.419], [8.077, 7.714, 13.212], [7.836, 1.918, 14.374], [1.616, 8.056, 12.733], [10.441, 8.545, 19.985], [7.133, 0.266, 19.273], [10.107, 0.647, 14.638], [5.192, 4.29, 19.239], [5.148, 10.482, 12.551], [4.821, 10.006, 14.791], [0.228, 3.055, 19.295], [1.53, 5.746, 16.071], [3.099, 6.99, 17.157], [6.411, 4.763, 13.052], [6.241, 8.262, 17.764], [2.533, 0.492, 15.749], [6.626, 1.335, 11.658], [6.876, 9.965, 16.131], [10.248, 1.777, 16.86], [2.801, 8.248, 15.309], [10.273, 3.842, 15.0], [8.981, 0.416, 21.185], [10.29, 7.702, 16.21], [8.147, 4.043, 14.013]]}, "structure_after_r2SCAN": {"cell_angstrom": [10.5, 10.5, 30.0], "elements": "O Si O Si O O Si Si O Si O Si O O O O Si O O O O Si Si O O O Si O O O O O Si O O O O Si O O O O Si O O Si Si Si O O O Si O O Si O O O O O O Si Si O O O O O Si Si Si Si O O O O O Hf O Hf O Hf O O O O Hf O O O Hf O O O Hf Hf O O O O O Hf O O O Hf O O O O O Hf Hf Hf Hf Hf Hf O O Hf O O O O Hf Hf O Hf O O Hf O Hf O O O O Hf Hf Hf O O O O O O Gd O O La La Gd O Gd O O O Gd La O O O Gd O O O O La La O O O La Gd", "tags": "110001111000001110101000011001101010100010010100000011001001111111111100121211121111221212211211111221221222122112122122212212122222111122121211111111111111111111111111111111", "positions_angstrom": [[1.105, 2.183, 11.055], [6.268, 1.294, 10.082], [5.775, 4.204, 5.319], [0.482, 7.724, 5.962], [7.397, 4.171, 7.328], [2.916, 3.374, 9.627], [4.498, 7.457, 11.417], [2.96, 9.692, 14.57], [7.817, 9.826, 13.199], [7.151, 4.893, 5.882], [1.87, 5.605, 8.197], [2.647, 4.184, 8.208], [4.549, 8.046, 6.22], [10.038, 4.964, 7.193], [6.952, 2.567, 9.383], [7.549, 5.262, 9.777], [6.473, 6.408, 9.512], [0.224, 9.252, 5.418], [7.403, 7.782, 9.666], [6.677, 8.81, 7.333], [4.66, 1.366, 9.839], [1.114, 0.074, 5.87], [10.056, 5.0, 5.562], [2.691, 8.866, 8.123], [0.391, 0.531, 7.238], [4.722, 5.489, 16.403], [1.086, 4.237, 15.117], [0.072, 7.45, 7.537], [1.223, 1.496, 5.089], [10.138, 5.859, 9.693], [9.38, 1.504, 12.203], [8.544, 4.627, 5.058], [2.533, 9.261, 9.704], [0.797, 4.043, 5.082], [1.489, 3.046, 16.217], [3.434, 2.932, 5.373], [3.954, 8.74, 10.494], [5.918, 7.465, 6.851], [4.088, 4.281, 7.472], [10.306, 6.548, 5.08], [6.83, 4.621, 15.503], [8.363, 1.619, 7.423], [0.286, 5.98, 8.218], [9.341, 3.514, 10.564], [2.669, 10.062, 5.923], [8.726, 0.635, 13.487], [9.507, 0.617, 8.046], [7.537, 9.067, 8.678], [5.611, 6.534, 8.143], [2.092, 7.518, 5.91], [8.942, 9.605, 8.15], [4.738, 3.371, 6.276], [6.822, 10.339, 9.499], [9.738, 1.098, 9.562], [7.131, 2.637, 7.813], [1.788, 3.089, 7.335], [8.854, 5.6, 12.076], [5.706, 2.26, 7.046], [6.842, 6.506, 5.914], [5.253, 6.285, 10.568], [3.302, 6.697, 12.182], [10.027, 2.076, 10.786], [5.343, 4.03, 15.831], [5.647, 8.139, 12.321], [5.334, 3.016, 17.1], [1.358, 8.552, 10.514], [3.436, 1.997, 11.928], [2.445, 0.391, 9.826], [3.072, 1.84, 10.318], [8.975, 5.084, 10.565], [1.808, 2.898, 5.698], [3.081, 8.616, 6.558], [-0.038, 0.412, 18.685], [1.495, 9.04, 24.496], [1.574, 2.726, 20.767], [4.995, 9.038, 24.492], [7.355, 3.171, 19.591], [6.686, 6.474, 16.627], [5.066, 7.948, 20.312], [3.246, 2.64, 24.058], [1.453, 0.17, 20.842], [3.218, 1.512, 20.364], [8.573, 6.136, 17.121], [4.956, 5.475, 20.855], [3.248, 4.11, 22.667], [6.747, 4.108, 22.676], [8.612, 4.47, 18.502], [1.504, 6.597, 24.441], [6.662, 5.615, 18.636], [-0.255, 4.113, 22.68], [6.744, 2.636, 24.063], [3.289, 8.191, 18.642], [4.908, 2.596, 20.475], [8.494, 6.596, 24.448], [3.36, 6.862, 20.328], [-0.065, 1.526, 20.396], [1.15, 8.364, 17.301], [4.856, 0.059, 17.066], [1.492, 5.411, 20.888], [1.499, 3.788, 24.488], [6.749, 1.383, 22.477], [4.919, 9.508, 18.786], [3.253, 6.638, 22.482], [-0.262, 1.387, 22.482], [0.003, 5.548, 18.805], [4.998, 5.227, 22.964], [-0.257, 9.358, 22.682], [6.748, 6.636, 22.486], [8.58, 3.25, 17.05], [3.244, 9.358, 22.676], [8.493, 3.787, 24.496], [-0.128, 6.747, 20.394], [1.468, 4.145, 19.302], [3.246, 7.889, 24.069], [1.475, 9.28, 19.026], [-0.255, 7.891, 24.076], [8.495, 5.228, 22.972], [1.647, 7.904, 20.545], [4.996, 1.344, 24.428], [6.745, 7.888, 24.072], [3.244, 1.383, 22.476], [2.981, 2.862, 18.706], [6.747, 9.355, 22.678], [4.997, 6.594, 24.442], [8.583, 9.741, 18.937], [-0.256, 2.64, 24.066], [7.589, 8.244, 19.697], [4.996, -0.028, 22.959], [-0.253, 6.639, 22.49], [8.493, 9.039, 24.5], [1.494, -0.025, 22.965], [4.993, 3.786, 24.489], [6.682, 6.707, 20.38], [2.044, 4.077, 13.802], [4.912, 0.127, 20.738], [8.556, 5.701, 20.756], [1.493, 1.348, 24.433], [8.494, -0.024, 22.966], [6.631, 1.538, 20.367], [1.498, 5.229, 22.966], [3.027, 5.538, 18.784], [8.491, 1.345, 24.439], [4.518, 3.222, 14.718], [3.047, 0.213, 18.802], [9.975, 7.687, 13.609], [7.368, 7.597, 15.098], [3.472, 1.731, 16.789], [2.443, 9.913, 13.003], [8.683, 9.723, 16.945], [4.199, 4.323, 12.576], [1.402, 1.743, 13.352], [7.827, 7.532, 12.949], [7.836, 1.645, 14.426], [1.405, 7.899, 12.613], [10.069, 8.472, 19.469], [6.753, 0.218, 18.84], [10.09, 0.387, 14.356], [4.965, 4.152, 18.966], [4.97, 10.433, 12.283], [4.576, 9.921, 14.475], [-0.333, 3.101, 19.171], [1.17, 5.716, 15.802], [2.845, 6.912, 16.771], [6.254, 4.846, 12.902], [5.804, 8.138, 17.381], [2.297, 0.43, 15.383], [6.53, 1.427, 11.656], [6.601, 9.922, 15.781], [9.914, 1.67, 16.457], [2.53, 8.172, 14.89], [10.127, 3.676, 14.585], [8.583, 0.52, 20.722], [9.938, 7.666, 15.933], [7.979, 3.83, 13.712]]}, "run_times": ["melt and quench of 2 cells with the learned potential PET-MAD, 64 runs (174 atoms): 2,532 to 4,941 s each on 4 vCPUs (AMD EPYC, Intel Xeon).", "r²SCAN relaxation in VASP, 127 runs (174 atoms): 2,236 to 8,205 s each on 16 vCPUs (AMD EPYC, Intel Xeon).", "HSE06 single point in VASP, 4 runs (174 atoms): 1,864 to 2,504 s each on 16 vCPUs (AMD EPYC, Intel Xeon)."]}